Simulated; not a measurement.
{"property": "capture of carriers at a defect's level", "host": "Hf₀.₅Zr₀.₅O₂ in hafnia's polar orthorhombic form, with Hf and Zr in alternate (001) planes", "formula": "HfZrO4", "space_group": "Pc", "defect": "N on a site of O next to a vacancy of O", "symbol": "N_O–v_O", "level": "(+3/+2)", "lies_on": "site 1 of O's 4 kinds (1 Hf and 2 Zr at a mean 2.11 Å in the crystal) and site 2 of O's 4 kinds (2 Hf and 1 Zr at a mean 2.11 Å in the crystal)", "method": "Every value is calculated by DFT, and not measured, in our plane-wave PAW DFT code. Each is under its method's name: the screened hybrid HSE06; DD-r²SCAN, which is r²SCAN with a share of 1/ε∞ = 0.205 of unscreened exact exchange; the middle-range hybrid HISS; or plain r²SCAN, whose gap is too narrow. The cell has 144 sites, on r²SCAN's lattice, with one mean-value k-point and smooth cutoffs centred on 510 eV (HSE06 and HISS) and 540 eV (DD-r²SCAN and r²SCAN). Each charge's start came from a search of many sites, shapes and spins in r²SCAN and HSE06, on an earlier build. HSE06 relaxed those starts. To find two states that a downhill path joins, one charge's structure is then given the other charge and relaxed. Each method relaxed both states at those spins, and followed each along the line through the minima, with closed shells kept unpolarised. Lower electronic states were searched for at both minima's structures, and not at the other points. The points take a looser SCF tolerance than the default, which moved a test's energy by under 0.2 meV. Where the carrier leaves its orbital on the defect, the difference of the two curves is extended as a straight line. Levels have Kumagai and Oba's correction (Phys. Rev. B 89, 195205), and count from that method's own band edges. The ions beyond the cell are added, as a second vibration that a point charge displaces, to the relaxation energies, Huang–Rhys factors, light, barriers and cross-sections. Cross-sections follow Alkauskas, Yan and Van de Walle (Phys. Rev. B 90, 075202), on each method's anharmonic curves. All take HSE06's electron–phonon coupling with the bands within 26 meV of the edge, uncorrected for the cell's charge, and a point charge's Sommerfeld factor at HSE06's harmonic mean mass. That analysis is by our own code. There is no spin–orbit coupling, dispersion term, vibrational entropy or narrowing of the gap by vibrations.", "lab_check": {"result": "This kind missed most of the marks that were set before it was compared with measurements. Only its levels passed. The figures are HSE06's, mostly for Si, Ge and GaN, and no gate oxide or silicon nitride was checked.", "levels": "Passed in HSE06 and DD-r²SCAN, and missed in the other two. 55 of 57 were found, and missed by 0.13 eV on average (10% of the gap), and by up to 0.67. DD-r²SCAN's missed by 0.13, HISS's by 0.18 and r²SCAN's by 0.28. Differences within a host missed by 0.14 eV, which is 90% of their mean size, though those over 0.2 eV had the right sign in 93% of pairs. The only three in oxides (Ga₂O₃ and ZnO) were all about 0.4 eV too shallow (34 to 71% of their depth). HSE06's gaps of GaN and AlN are 8% too narrow, and the other hybrids' 5 to 16% too wide. Oxides' gaps may be further off.", "relaxation_energies": "Missed. 20 were too large by 0.17 eV on average (53% of the measured mean), as an offset and not a factor, and the other hybrids' were larger still. In GaN about 0.07 eV of that comes from how the measured ones are defined. Changes within a host were good to 28%, and those over 0.1 eV had the right sign in 96% of pairs. Ten phonon energies were 37% too low, largely as they leave out the ions beyond the cell.", "light": "Missed. All 16 energies were too low, by 0.45 eV on average (17%; DD-r²SCAN's missed by 12% and HISS's by 11%) and by up to 1.3 in ZnO, though changes over 0.2 eV within a host all had the right sign. Ten widths in GaN were within 11% on average, but their order was unreliable.", "cross_sections": "Missed badly. 30 of 44 got a value. The 16 that release under three times their relaxation energy were off by a median factor of 10, and by up to 10⁵. The other 14 were off by a median factor of about 6,000, and by up to 10¹⁰ or more, nearly all too low, as were all 7 at attractive centres.", "barriers": "Missed. The cross-sections' own had a value for only 11, which missed by 0.02 eV on average, or as much as their size. Of the 16 classical barriers on the curves, 8 were under 0.1 eV, and the rest were 0.12 to 2.3 eV. So a high barrier or a small cross-section here doesn't show that the real capture is slow."}, "known_error": "A random sample, of 69 levels of 25 defects, was repeated in HSE06 in a cell about twice as large, at one k-point. In gaps over 2 eV the levels moved by 0.3% of the gap on average, the relaxation energies by 1.5% of their mean and the barriers by 5% of theirs. In narrower gaps those were 1.3%, 7% and 27%, the last mostly in a few cases. Cross-sections typically moved under twofold, but at worst by over 10⁵ (in Ge). By the later, fuller set of those repeats, about one in nine distances between the minima, and one in seven Huang–Rhys factors, moved by 10% or more. Searching 26 crossings in all coordinates changed their barriers by about 20% of their mean, and lowered 5 by over 0.1 eV. In a small cell, VASP's HSE06 repeated 172 sums of the two relaxation energies to 0.3% of their mean in the wider gaps, and to 0.5% in the narrower. In one more it ended in another electronic state, and was 55% higher. A barrier that rests on an extended curve is rough. Searching 61 defects again, with three times the random moves, found a lower state at 7 of their 183 stable charges (4%).", "definitions": "Q is the mass-weighted distance along the straight line from the higher charge's minimum (x = 0) to the lower's (x = 1). A charge's relaxation energy is its energy at the other's structure above its own minimum. Its phonon energy is from the cell's curvature along Q about that minimum, and its Huang–Rhys factor counts the phonons in its relaxation. A barrier on the curves is the least classical energy at which the two states meet, with the carrier at its band's edge. Tunnelling or a crossing off the line can make a real activation energy far lower, and a repulsive centre's field adds to it. Marcus's is (released − λ)²/4λ, for the mean relaxation energy λ, where the two are within twofold. A capture is inverted if it releases more than the final charge's relaxation energy. Light's energies are vertical ones, between the level and that band's edge. They're given where they lie in the gap and both charges keep the carrier on the defect, and don't show that it glows. A width is at half height, for a Gaussian. It takes one vibration along the line for all those in the cell, and so is narrower than they would give wherever soft and stiff ones both take part. A cross-section is for direct capture by many phonons alone, into one final structure, and is the coefficient over √(3kT/m), with the density-of-states mass. It leaves out capture through excited or hydrogen-like states, other vibrations, Auger capture and light, so a real one can be far larger. The carrier is taken to be in its band, though many oxides trap holes by themselves. A host's atom between the sites, with an empty site beside it, has sometimes just swung aside by about 1 Å, with its bonds whole. A small v is a vacancy.", "notes_with_values_in_HSE06_unless_they_name_another_method": ["In this host HSE06 traps a hole with no defect, about 0.35 eV from its band's edge. So a defect binds one only by as much as its level is deeper than that.", "Some of these results are doubtful; see the notes after them."], "band_gap_eV": {"HSE06": 5.62, "DD-r²SCAN": 6.33, "HISS": 6.49, "r²SCAN": 4.47}, "level_above_valence_band_eV": {"HSE06": 4.04, "DD-r²SCAN": 4.37, "HISS": 4.68, "r²SCAN": 3.19}, "distance_between_the_minima_u½Å": {"HSE06": 2.97, "DD-r²SCAN": 3.0, "HISS": 3.03, "r²SCAN": 2.92}, "longest_move_of_an_atom_Å": {"HSE06": 0.22, "DD-r²SCAN": 0.23, "HISS": 0.23, "r²SCAN": 0.23}, "part_of_each_relaxation_energy_from_ions_beyond_the_cell_eV": 0.29, "states": [{"charge": 3, "net_spin_μB": 0, "structure_in_HSE06": "One N lies between the sites, with 1 O at 1.48 Å, 2 Hf at 2.17 to 2.34 Å and 1 Zr at 2.18 Å. A 3-fold site of O is empty, 1.53 Å from the N. A 3-fold site of O is empty, 1.77 Å from the N. The two empty sites are 2.97 Å apart.", "relaxation_energy_eV": {"HSE06": 1.19, "DD-r²SCAN": 1.23, "HISS": 1.29, "r²SCAN": 1.12}, "phonon_energy_meV": {"HSE06": 29, "DD-r²SCAN": 30, "HISS": 30, "r²SCAN": 29}, "Huang_Rhys_factor": {"HSE06": 34.0, "DD-r²SCAN": 35.0, "HISS": 37.0, "r²SCAN": 33.0}}, {"charge": 2, "net_spin_μB": 1, "structure_in_HSE06": "One N lies between the sites, with 1 O at 1.49 Å, 2 Hf at 2.17 to 2.21 Å and 1 Zr at 2.23 Å. A 3-fold site of O is empty, 1.34 Å from the N. A 3-fold site of O is empty, 1.98 Å from the N. The two empty sites are 2.97 Å apart.", "relaxation_energy_eV": {"HSE06": 1.15, "DD-r²SCAN": 1.21, "HISS": 1.27, "r²SCAN": 1.03}, "phonon_energy_meV": {"HSE06": 30, "DD-r²SCAN": 31, "HISS": 31, "r²SCAN": 30}, "Huang_Rhys_factor": {"HSE06": 32.0, "DD-r²SCAN": 33.0, "HISS": 35.0, "r²SCAN": 29.0}}], "electron_capture": {"reaction": "N_O–v_O(+3) + e⁻ → N_O–v_O(+2)", "centre": "attractive", "energy_released_eV": {"HSE06": 1.58, "DD-r²SCAN": 1.96, "HISS": 1.81, "r²SCAN": 1.27}, "barrier_rests_on_an_extended_curve_in": "HSE06, DD-r²SCAN, HISS and r²SCAN", "barrier_on_the_curves_eV": {"HSE06": 0.04, "HISS": 0.07, "r²SCAN": 0.01}, "Marcus's_barrier_eV": {"HSE06": 0.04, "DD-r²SCAN": 0.11, "HISS": 0.05, "r²SCAN": 0.01}, "emitted_light_eV": {"HSE06": 0.43, "DD-r²SCAN": 0.75, "HISS": 0.54, "r²SCAN": 0.25}, "its_width_at_0_K_eV": {"DD-r²SCAN": 0.5}, "absorbed_light_that_frees_the_carrier_eV": {"HSE06": 2.77, "DD-r²SCAN": 3.19, "HISS": 3.1, "r²SCAN": 2.39}, "doubts_on_the_cross_section": "An attractive centre often captures much faster through its hydrogen-like states.", "direct_multiphonon_cross_section_at_300_K_cm²": {"HSE06": 6.9e-15, "DD-r²SCAN": 6e-16, "HISS": 3.2e-15, "r²SCAN": 1.4e-14}, "its_range_among_the_hybrids_in_decades": 1.1, "in_HSE06": {"coupling_eV_per_u½Å": 0.005, "coupling_taken_at": "N_O–v_O(+2)", "Sommerfeld_factor_at_300_K": 28.0, "coefficient_at_300_K_cm³_per_s": 6e-08, "cross_section_cm²": {"150 K": 1.1e-14, "450 K": 5.4e-15}, "its_activation_energy_near_300_K_eV": -0.02}}, "hole_capture": {"reaction": "N_O–v_O(+2) + h⁺ → N_O–v_O(+3)", "centre": "repulsive", "energy_released_eV": {"HSE06": 4.04, "DD-r²SCAN": 4.37, "HISS": 4.68, "r²SCAN": 3.19}, "barrier_on_the_curves_eV": {"DD-r²SCAN": "over 2.5", "HISS": "over 2.5"}, "Marcus's_barrier_eV": {"HSE06": 1.76, "DD-r²SCAN": 2.04, "HISS": 2.26, "r²SCAN": 1.05}, "emitted_light_eV": {"HSE06": 2.85, "DD-r²SCAN": 3.14, "HISS": 3.39, "r²SCAN": 2.08}, "its_width_at_0_K_eV": {"HSE06": 0.52, "DD-r²SCAN": 0.53, "HISS": 0.54, "r²SCAN": 0.51}, "absorbed_light_that_frees_the_carrier_eV": {"HSE06": 5.19, "DD-r²SCAN": 5.58, "HISS": 5.95, "r²SCAN": 4.22}, "doubts_on_the_cross_section": "In HSE06 the capture releases over three times its relaxation energy, where one vibration gives far too little, and other routes usually take over.", "direct_multiphonon_cross_section_at_300_K_cm²": {"HSE06": "under 1e-24", "DD-r²SCAN": "under 1e-24", "HISS": "under 1e-24", "r²SCAN": "under 1e-24"}, "in_HSE06": {"coupling_eV_per_u½Å": 0.015, "coupling_taken_at": "N_O–v_O(+2)", "Sommerfeld_factor_at_300_K": 0.00048}}, "agreement_between_methods": {"the_level_lies": {"in the gap's upper half": "HSE06, DD-r²SCAN, HISS and r²SCAN"}, "the_lower_barrier_on_the_curves_is": {"the electron's": "HSE06, DD-r²SCAN, HISS and r²SCAN"}, "the_electron's_capture_is": {"inverted": "HSE06, DD-r²SCAN, HISS and r²SCAN"}, "the_hole's_capture_is": {"inverted": "HSE06, DD-r²SCAN, HISS and r²SCAN"}, "range_of_λ_among_the_hybrids_as_percent_of_its_mean": 9}, "atoms_in_HSE06": {"orbital_that_takes_the_carrier": "By Löwdin's projections at x = 0.5 and one k-point, which can make like atoms differ, it has 28% on Zr1 (mostly d), 28% on Zr3 (mostly d) and 11% on Hf1 (mostly d), and 3% on the half of the atoms that is furthest from the defect.", "bonds_and_near_distances_that_change_most_Å_from_+3_to_+2": ["Zr3–Zr1 4.095 → 3.893", "Zr1–Hf1 4.033 → 3.846", "Zr3–Hf1 3.662 → 3.500", "Hf2–N1 2.341 → 2.205", "Zr3–O10 2.939 → 3.073", "O9–Zr1 2.122 → 2.192", "O2–Hf3 2.263 → 2.194", "Zr4–O2 2.445 → 2.379", "O8–Zr1 2.123 → 2.186"], "shortest_distances_between_a_vacancy's_neighbours_Å": ["Zr–Hf 3.66 → 3.50 (3.42 in the perfect crystal)", "Zr–Hf 3.68 → 3.67 (3.43 in the perfect crystal)", "Zr–Hf 4.03 → 3.85 (3.72 in the perfect crystal)", "Zr–Zr 4.09 → 3.89 (3.76 in the perfect crystal)", "Hf–Hf 4.00 → 4.04 (3.77 in the perfect crystal)", "Zr–Hf 4.01 → 4.06 (3.72 in the perfect crystal)"], "columns": "atom | place at x = 0, in Å from the defect's middle | move to x = 1, in Å | moments at x = 0 and 1, in μB | Bader charges likewise", "nearest_atoms": ["N1 | -0.40 -0.20 0.18 | -0.11 -0.05 -0.18 | 0.00 0.04 | -1.00 -1.02", "O1 | -1.59 -0.17 1.06 | -0.01 0.01 -0.05 | 0.00 0.01 | -0.98 -0.99", "Hf1 | 0.38 1.64 -0.66 | 0.04 -0.02 0.07 | 0.00 0.12 | 2.71 2.66", "Zr1 | 0.02 -1.44 1.92 | 0.03 0.11 -0.06 | 0.00 0.26 | 2.67 2.50", "Hf2 | -2.30 -1.33 -0.60 | -0.02 -0.02 -0.03 | 0.00 0.01 | 2.73 2.72", "O2 | 1.66 2.56 0.65 | 0.01 0.14 0.00 | 0.00 0.03 | -1.39 -1.42", "Zr2 | 0.16 -1.35 -3.33 | -0.02 -0.01 -0.01 | 0.00 0.00 | 2.72 2.71", "Zr3 | 2.87 1.50 2.02 | -0.09 -0.05 -0.03 | 0.00 0.26 | 2.71 2.45", "O4 | 1.86 0.36 -1.38 | 0.06 0.02 0.03 | 0.00 0.01 | -1.39 -1.39", "O5 | 3.40 -0.20 1.11 | 0.05 -0.03 0.04 | 0.00 0.01 | -1.37 -1.38", "O6 | -3.01 0.40 -1.37 | -0.06 -0.01 -0.02 | 0.00 0.00 | -1.38 -1.38", "O7 | 2.03 0.36 3.55 | 0.10 0.07 0.19 | 0.00 0.04 | -1.38 -1.39", "O8 | -1.08 -2.75 0.66 | 0.00 0.01 -0.02 | 0.00 0.01 | -1.37 -1.38", "Zr4 | 0.05 3.85 1.97 | 0.01 0.00 0.00 | 0.00 0.01 | 2.75 2.74", "O9 | -1.20 -2.63 3.17 | 0.02 0.04 -0.02 | 0.00 0.01 | -1.37 -1.37", "Hf3 | 3.06 3.80 -0.62 | 0.00 0.01 -0.01 | 0.00 0.01 | 2.79 2.79", "O10 | 4.68 -0.17 3.63 | 0.05 -0.06 0.04 | 0.00 0.00 | -1.38 -1.38"]}, "curves_in_HSE06": {"columns": "x | Q in u½Å | the cell's energy in eV above its own minimum, of N_O–v_O(+3) | of N_O–v_O(+2). Brackets mark a point that the curve leaves out, as one charge's electrons are changing their state there or before it, and a dash one that wasn't obtained.", "points": ["-1.70 | -5.04 | 2.602 | –", "-1.25 | -3.70 | 1.401 | –", "-0.82 | -2.42 | 0.600 | –", "-0.39 | -1.17 | 0.140 | (1.025)", "0.00 | 0.00 | 0.000 | (0.863)", "0.25 | 0.74 | 0.057 | 0.510", "0.50 | 1.48 | 0.226 | 0.233", "0.75 | 2.23 | 0.509 | 0.060", "1.00 | 2.97 | 0.906 | 0.000", "1.38 | 4.11 | 1.741 | 0.148", "1.77 | 5.27 | 2.859 | 0.607", "2.17 | 6.44 | 4.274 | 1.404", "2.58 | 7.66 | 6.047 | 2.602"]}, "host_crystal": {"primitive_cell_Å": ["0.0000 5.0511 0.0000", "-0.0077 0.0000 5.0781", "5.2654 0.0000 -0.0080"], "supercell_matrix": [[-2, 1, -1], [1, -2, -1], [-1, -2, 1]], "nearest_image_Å": 12.5, "means_over_directions_in_r²SCAN": {"optical_permittivity": 4.88, "static_permittivity": 23.6, "mean_longitudinal_optical_phonon_meV": 83}, "masses_of_one_band_and_valley_in_HSE06": {"electron": {"density_of_states": 1.8, "harmonic_mean": 1.8}, "hole": {"density_of_states": 2.5, "harmonic_mean": 1.7}}}, "notes_on_the_results": {"notes_with_values_in_HSE06_unless_they_name_another_method": ["In N_O–v_O(+3), N has left its site.", "This N_O–v_O(+2) lies 1.70 eV above the lowest that was found at that charge, which lies on site 3 of O's 4 kinds (2 Hf and 2 Zr at a mean 2.19 Å in the crystal) and site 4 of O's 4 kinds (2 Hf and 2 Zr at a mean 2.19 Å in the crystal). The level between the two charges' lowest states, which needs a change of site, is at 2.34 eV from the valence band's edge.", "In N_O–v_O(+2), N has left its site.", "N_O–v_O(+2) is never the lowest charge (a negative U), by at least 0.46 eV: +3 and +1 are equal at 1.88 eV from the valence band's edge, though their lowest states and its own aren't all on one kind of site.", "In HSE06 and r²SCAN the carrier changes its orbital on the defect between the minima. The curves keep to one orbital, so barriers beyond that change are less sure."]}, "run_times": ["HSE06 relaxation and search for lower electronic states in our DFT code, 4 runs (143 atoms): 29 to 45 s each on one H100.", "HSE06 in our DFT code: both charges' relaxations, the points of both curves, and the searches for lower electronic states (143 atoms): 207 s on one H100.", "HSE06 relaxation of the perfect supercell, and band edges in the primitive cell, in our DFT code (144 atoms): 24 s on one H200.", "HSE06 electron–phonon couplings with the band edges in our DFT code (143 atoms): 134 s on one H100.", "DD-r²SCAN in our DFT code: both charges' relaxations, the points of both curves, and the searches for lower electronic states (143 atoms): 332 s on one H100.", "DD-r²SCAN relaxation of the perfect supercell, and band edges in the primitive cell, in our DFT code (144 atoms): 24 s on one H200.", "HISS in our DFT code: both charges' relaxations, the points of both curves, and the searches for lower electronic states (143 atoms): 261 s on one H100.", "HISS relaxation of the perfect supercell, and band edges in the primitive cell, in our DFT code (144 atoms): 34 s on one H200.", "r²SCAN in our DFT code: both charges' relaxations, the points of both curves, and the searches for lower electronic states (143 atoms): 1,025 s on 32 vCPUs (AMD EPYC 9755).", "r²SCAN relaxation of the perfect supercell, and band edges in the primitive cell, in our DFT code (144 atoms): 17 s on 32 vCPUs (AMD EPYC)."]}